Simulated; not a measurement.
{"formula": "AgSn2BrCl4", "space_group": "C2/m", "property": "spin–orbit splittings at the band edges", "method": {"name": "r²SCAN with spin–orbit coupling", "program": "dft", "known_error": "In our tests on 11 semiconductors with no atom heavier than tellurium, r²SCAN's split-off energies were typically 5% under the measured ones (in Carrier and Wei, arXiv:cond-mat/0403409), while its gaps are usually too narrow, and its spin splittings have had only one test against measurement (Sakano et al., arXiv:1205.3005)."}, "notes": ["The bands, and so the gap, were made self-consistent with spin–orbit coupling, with no atom moved.", "The crystal has an inversion, which with time reversal keeps every level twofold, so no band's spins are split.", "Coordinates of k are in the reciprocal axes of the conventional cell.", "The remaining notes are on the crystal's structure and ground state.", "r²SCAN+rVV10 puts Cu's and Ag's filled d levels too high, so such a compound's gap is typically 1 to 2 eV too narrow, and can close."], "caution": "The crystal's structure or ground state is in some doubt; see the notes after the results.", "structure": {"cell": {"a": 12.576, "b": 4.086, "c": 8.282, "beta": 111.29}, "sites": [["Ag", "2a", 0, 0, 0], ["Sn", "4i", 0.1849, 0, 0.7124], ["Br", "2d", 0, 0.5, 0.5], ["Cl", "4i", 0.1728, 0, 0.3221], ["Cl", "4i", 0.3687, 0, 0.0465]], "relaxed_in": "r²SCAN+rVV10", "starting_structure": "a calculated one from the Alexandria database"}, "values": {"r²SCAN_gap_without_the_coupling_eV": 2.77, "r²SCAN_gap_with_the_coupling_eV": 2.69, "valence_top_at": "zone-boundary point k = (0, 0, 0.5)", "conduction_bottom_at": "zone-boundary point k = (1, 0, 0)", "valence_spin_splitting_meV": 0, "valence_spin_splitting_coefficient_α_eV_Å": 0, "conduction_spin_splitting_meV": 0, "conduction_spin_splitting_coefficient_α_eV_Å": 0}, "ground_state": {"method": "r²SCAN+rVV10", "program": "dft", "energy_above_hull_meV_per_atom": 32, "magnetic_order": "none"}, "notes_on_the_results": {"notes": ["Without the coupling, neither edge is a threefold level that lies clear of the other bands, so no split-off energy is given.", "The remaining notes are on the crystal's structure and ground state.", "The crystal's relaxation moved far from the starting structure."]}, "run_times": {"this_property": ["r²SCAN single point, 2 runs (8 atoms): 7 s (60 k-points) and 24 s (225 k-points) on 4 vCPUs (Intel Xeon).", "r²SCAN single point with band energies, 3 runs (8 atoms, 60 k-points): from 15 s (bands at 11 k-points) to 27 s (bands at 88 k-points) on 4 vCPUs (Intel Xeon), summing to 60 s.", "r²SCAN+SOC single point with band energies (8 atoms, 60 k-points, with a search for the band edges over many further k-points): 10 s on 16 vCPUs (Intel Xeon).", "Together these used 8.7 vCPU-minutes."]}}